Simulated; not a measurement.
{"formula": "Hf4Ti2C3S3", "space_group": "C2/c", "property": "Bader charges", "method": {"name": "r²SCAN, with Bader's analysis of the density", "program": "our DFT code", "known_error": "In our tests on over 100 crystals, our DFT code's and VASP's mean charges of an element differed by 0.01 e in the median, and by about 0.3 e at most, in perchlorates, where our DFT code's match a calculation with all the electrons."}, "notes": ["A Bader charge is not an oxidation state: in a salt it's usually smaller, and in an alloy it also counts how the atoms share the space.", "Our own script averages the atoms' charges, and gives any maximum of the density on a bond between two like atoms of a non-metal or metalloid to those atoms.", "Electrons between the atoms, as in an electride, count as an atom's unless the density has a maximum there.", "The values leave out spin–orbit coupling."], "structure": {"cell": {"a": 9.984, "b": 5.765, "c": 12.249, "beta": 105.75}, "sites": [["Hf", "8f", 0.117, 0.0839, 0.1014], ["Hf", "8f", 0.2166, 0.0826, 0.3987], ["Ti", "8f", 0.0512, 0.4173, 0.9057], ["C", "4c", 0.25, 0.25, 0], ["C", "8f", 0.082, 0.254, 0.5], ["S", "4e", 0, 0.9045, 0.25], ["S", "8f", 0.1605, 0.4225, 0.2497]], "relaxed_in": "r²SCAN", "starting_structure": "a calculated one from the Open Quantum Materials Database"}, "values": {"mean_charges_e": {"Hf": 1.89, "Ti": 1.61, "C": -2.21, "S": -1.39}, "mean_basin_volumes_Å3": {"Hf": 12.0, "Ti": 9.3, "C": 14.2, "S": 20.2}}, "ground_state": {"method": "r²SCAN", "program": "our DFT code", "energy_above_hull_meV_per_atom": 14, "magnetic_order": "none"}, "run_times": {"this_property": ["Our DFT code, r²SCAN single point with Bader charges (24 atoms, 288 k-points): 37 s on 16 vCPUs (Intel Xeon)."]}}